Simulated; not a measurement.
{"formula": "CsFeMo2O8", "space_group": "P-3m1", "property": "dielectric response", "method": {"name": "r²SCAN+U (U = 2.5 eV on Fe and 2.7 eV on Mo) finite displacements for the vibrations and the Born charges, by forces and Berry phases, and HSE06 perturbation theory for the electronic permittivity, at 0 K, in its magnetic order and averaged over that order's domains", "program": "dft", "known_error": "In our tests of this method on magnetic insulators in which HSE06 gave a value, most of them with a U, the electronic permittivity was typically 5% from the measured one (12 crystals, whose mean errors reached 10%), and the static one typically 7% (15, many measured at room temperature, whose mean errors reached 21%)."}, "notes": ["Perturbation theory here doesn't take r²SCAN with spin, so the electronic permittivity is HSE06's, on the same structure.", "The indices and the reflectance, at normal incidence, hold well below the gap and above the vibrations, and the polarisability is by Clausius and Mossotti's relation. A single permittivity is a mean over directions, and the single index and the reflectance follow from the mean electronic permittivity. The principal indices are listed lowest first, and the birefringence is their spread.", "Tensors have x along a and y in the plane of a and b, and a Born tensor is that of the atom at its site's listed position, with a row for each direction of the field. An element's sites are numbered in the structure's order.", "The listed frequencies are harmonic, at Γ and transverse, with each degenerate set given once, and a negative one is imaginary. Stability away from Γ wasn't calculated.", "The remaining notes are on the crystal's structure and ground state.", "In our tests on oxides, the gap in r²SCAN with a U missed measured ones by 0.5 eV on average, and was about as often too wide as too narrow.", "r²SCAN+U can choose the wrong magnetic order, or give one to a crystal that really has none."], "caution": "The crystal's structure or ground state is in some doubt; see the notes after the results.", "values": {"static_permittivity": null, "electronic_permittivity": 3.15, "ionic_permittivity": null, "refractive_index": 1.78, "principal_refractive_indices": [1.705, 1.81, 1.81], "birefringence": 0.105, "reflectance_below_the_gap": 0.078, "electronic_polarisability_Å3_per_formula_unit": 22.7, "static_permittivity_tensor": null, "electronic_permittivity_tensor": [[3.28, 0, 0], [0, 3.28, 0], [0, 0, 2.91]], "born_charges_e": [{"site": "Cs", "mean": 1.36, "tensor": [[1.28, 0, 0], [0, 1.28, 0], [0, 0, 1.52]]}, {"site": "Fe", "mean": 5.2, "tensor": [[5.77, 0, 0], [0, 5.77, 0], [0, 0, 4.06]]}, {"site": "Mo", "mean": 4.24, "tensor": [[4.53, 0, 0], [0, 4.53, 0], [0, 0, 3.64]]}, {"site": "O1", "mean": -1.34, "tensor": [[-0.68, 0, 0], [0, -0.68, 0], [0, 0, -2.65]]}, {"site": "O2", "mean": -2.06, "tensor": [[-3.29, 1.43, 1.18], [1.43, -1.63, -0.68], [0.89, -0.51, -1.26]]}], "infrared_active_frequencies_cm-1": [59, 81, 148, 235, 258, 294, 361, 368, 803, 882, 970], "permittivity_that_each_adds": null, "other_optical_frequencies_cm-1": [-41, 42, 130, 148, 156, 336, 345, 359, 775, 956, 984], "highest_polar_longitudinal_frequency_cm-1": 971}, "structure": {"cell": {"a": 5.726, "c": 8.026}, "sites": [["Cs", "1a", 0, 0, 0], ["Fe", "1b", 0, 0, 0.5], ["Mo", "2d", "1/3", "2/3", 0.2856], ["O", "2d", "1/3", "2/3", 0.0708], ["O", "6i", 0.1626, 0.8374, 0.3535]], "relaxed_in": "r²SCAN+U (U = 2.5 eV on Fe and 2.7 eV on Mo)", "starting_structure": "a calculated one from the Materials Project"}, "ground_state": {"method": "r²SCAN+U", "program": "dft", "energy_above_hull_meV_per_atom": 0, "magnetic_order": "antiferromagnetic", "kind_of_order_is_decided_in_this_method": false}, "notes_on_the_results": {"notes": ["The static permittivity is too unsure to count as a result. A vibration at Γ is imaginary, at 41i cm⁻¹, so in r²SCAN+U the crystal would distort, unless zero-point motion or heat holds it. The ions' response holds only at a minimum. Moving the atoms along the vibration at 41i cm⁻¹ would lower the space group to P-3. As calculated, the static permittivity would be 9.36 in the plane of a and b and 5.71 along c, with a mean of 8.14.", "The lowest optical vibration's kinetic energy is 100% O, and the highest one's 99% O.", "By site, the lowest vibration's kinetic energy is 100% O2.", "The structure's symmetry forbids piezoelectricity.", "For comparison, the crystal was relaxed again and calculated wholly in PBEsol, with a U of 3.5 eV on Fe and 4.38 eV on Mo. Its volume there is 1.1% smaller. Its gap on the k-mesh is then 2.29 eV. That gives a mean electronic permittivity of 3.63 and a static one of 9.38, with the lowest vibration at 22i cm⁻¹. That relaxation, and any run in PBEsol with phonons or Berry phases, count in this record's times, but not in its values.", "The remaining notes are on the crystal's structure and ground state.", "The magnetic order is undecided, since the lowest states are too close to rank with confidence.", "The gap depends on the order: in r²SCAN+U and on the same k-points, another state, with a net moment of 5.0 μB per formula unit, has a gap that is 0.20 eV narrower."]}, "run_times": {"this_property": ["r²SCAN+U finite-difference Γ-point phonons with their ground state (24 atoms, 45 k-points, spin-polarised): 8.1 min on 16 vCPUs (Intel Xeon).", "r²SCAN+U single point with Berry-phase polarisation, 23 runs (24 atoms, 5×5×5 k-mesh, spin-polarised): 32 s to 2.9 min each on 16 vCPUs, summing to 36 min.", "HSE06 single point (24 atoms, 12 k-points, spin-polarised): 78 s on 16 vCPUs (Intel Xeon).", "HSE06 DFPT permittivity and Born charges with their ground state (24 atoms, 12 k-points, further k-points of its own for the field's response, spin-polarised): 8.2 min on 32 vCPUs (Intel Xeon).", "PBEsol+U single point (24 atoms, 24 k-points, spin-polarised): 32 s on 4 vCPUs (Intel Xeon).", "PBEsol+U single point (24 atoms, 96 k-points, spin-polarised): 33 s on 16 vCPUs (Intel Xeon).", "PBEsol+U relaxation (24 atoms, 24 k-points, spin-polarised, 6 steps): 15 s on 16 vCPUs (Intel Xeon).", "PBEsol+U single point with band energies, 2 runs (24 atoms, 96 k-points, spin-polarised): 56 s (bands at 41 k-points) and 68 s (bands at 74 k-points) on 16 vCPUs (Intel Xeon).", "PBEsol+U DFPT Γ-point phonons, permittivity and Born charges with their ground state (24 atoms, 45 k-points, further k-points of its own for the field's response, spin-polarised): 6.4 min on 16 vCPUs (Intel Xeon).", "Together these used 19 vCPU-hours."]}}